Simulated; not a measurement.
{"formula": "Rb2Cr2UO10", "space_group": "P-1", "property": "orbital make-up of the electronic states", "method": {"name": "r²SCAN, with Löwdin's projections of the states", "program": "our DFT code", "known_error": "In our tests on 61 crystals, our DFT code and VASP agreed within 0.05 eV on a centre and 1 point on a share nine times in ten, but another choice of orbitals often changes a share by 10 to 60% of itself, and typically moves a centre by 0.1 eV, or by 0.3 for an early metal's d and 0.7 for a metal's p."}, "notes": ["Our DFT code projects the states on free atoms' orbitals, made orthogonal by Löwdin's method, and our own script averages over energy, so counts and shares are approximate.", "A shell's centre is the mean energy of the middle 80% of its filled states, over all its element's atoms, and its marks are the means around their 10% and 90% points. Its count includes its share of the bonds, so a formally empty shell has one too.", "What a shell has below the lowest energy that is counted, as in the 2s bands of N, O and F, is left out, so its count can be short.", "Energies are from the valence-band top, and states are counted down to −12 eV, or −17 for Rb 4p. A shell may have gaps between its marks, so its centre is a mean and needn't be a level. Weight in a distant band can pull a mark far out, and the centre too.", "In reality the 5f states of U are much changed by spin–orbit coupling and by correlation, which are left out, so their figures are only a rough guide.", "The shares of the highest filled and the lowest empty state are means over any states that are degenerate with them. Those within 0.3 eV can differ, since a flatter band nearby can outweigh that state.", "The rest of the states lies in shells that aren't named, such as most elements' outer s, or in no orbital, as between the atoms. Most metals' empty p shells aren't projected on, so their neighbours' counts and shares take in part of that weight.", "The d shell of U is wide enough to take in part of the neighbours' states, so its weight in the filled states can be too high.", "These states are calculated without spin–orbit coupling, which would split Rb 4p.", "The remaining notes are on the crystal's structure and ground state.", "Where empty 5f levels set the gap, that in r²SCAN can be far narrower than a hybrid functional's, and we haven't tested it against measurement.", "With spin–orbit coupling a gap in r²SCAN is usually too narrow, so it needn't be nearer the real one than the gap without."], "caution": "The crystal's structure or ground state is in some doubt; see the notes after the results.", "values": {"filled_shells": {"Rb 4p": {"electrons_per_atom": 6.0, "centre_eV": -8.06, "lower_mark_eV": -8.3, "upper_mark_eV": -7.9}, "Cr 3d": {"electrons_per_atom": 3.9, "centre_eV": -3.48, "lower_mark_eV": -4.1, "upper_mark_eV": -2.6}, "U 6d": {"electrons_per_atom": 1.6, "centre_eV": -3.14, "lower_mark_eV": -4.3, "upper_mark_eV": -2.0}, "U 5f": {"electrons_per_atom": 2.6, "centre_eV": -1.61, "lower_mark_eV": -3.2, "upper_mark_eV": -0.2}, "O 2p": {"electrons_per_atom": 4.6, "centre_eV": -2.01, "lower_mark_eV": -3.8, "upper_mark_eV": -0.3}}, "shares_within_0.3_eV_of_the_valence_band_top_percent": {"O 2p": 88, "U 5f": 8, "the rest": 4}, "shares_within_0.3_eV_of_the_conduction_band_bottom_percent": {"U 5f": 77, "Cr 3d": 12, "O 2p": 9, "U 6d": 1, "the rest": 2}, "shares_of_the_highest_filled_state_percent": {"O 2p": 73, "U 5f": 20, "the rest": 7}, "shares_of_the_lowest_empty_state_percent": {"U 5f": 62, "Cr 3d": 21, "O 2p": 14, "the rest": 3}}, "structure": {"cell": {"a": 7.835, "b": 10.507, "c": 13.804, "alpha": 100.48, "beta": 102.78, "gamma": 94.77}, "sites": [["Rb", "2i", 0.0406, 0.3012, 0.4365], ["Rb", "2i", 0.0694, 0.4704, 0.8264], ["Rb", "2i", 0.3282, 0.0432, 0.6391], ["Rb", "2i", 0.3914, 0.2653, 1.0212], ["Cr", "2i", 0.1386, 0.9082, 0.3437], ["Cr", "2i", 0.0853, 0.8205, 0.8345], ["Cr", "2i", 0.4159, 0.6629, 0.6703], ["Cr", "2i", 0.3773, 0.6065, 0.148], ["U", "2i", 0.1728, 0.8937, 0.0756], ["U", "2i", 0.3938, 0.6469, 0.4358], ["O", "2i", -0.0075, 0.7748, 0.0731], ["O", "2i", 0.0656, 0.2934, 0.2316], ["O", "2i", 0.0057, 0.9329, 0.9131], ["O", "2i", 0.035, 0.197, 0.6966], ["O", "2i", 0.0965, 0.0318, 0.4178], ["O", "2i", 0.1732, 0.5698, 0.4227], ["O", "2i", 0.2043, 0.9542, 0.246], ["O", "2i", 0.2447, 0.5888, 0.6911], ["O", "2i", 0.2176, 0.5148, 0.0647], ["O", "2i", 0.1817, 0.8868, 0.7619], ["O", "2i", 0.2231, 0.7636, 0.9221], ["O", "2i", 0.3045, 0.8427, 0.409], ["O", "2i", 0.3573, 0.7672, 0.5943], ["O", "2i", 0.3516, 0.0093, 0.0741], ["O", "2i", 0.3455, 0.6049, 0.2645], ["O", "2i", 0.3831, 0.7602, 0.1301], ["O", "2i", 0.3857, 0.2761, 0.55], ["O", "2i", 0.4411, 0.4462, 0.8655], ["O", "2i", 0.4451, 0.2698, 0.2274], ["O", "2i", 0.5054, 0.559, 0.5904]], "relaxed_in": "r²SCAN", "starting_structure": "a calculated one from the Materials Project"}, "ground_state": {"method": "r²SCAN", "program": "our DFT code", "energy_above_hull_meV_per_atom": 0, "magnetic_order": "none"}, "notes_on_the_results": {"notes": ["The highest energy at which Rb 4p holds most of the states is −7.83 eV, and the next band begins 3.25 eV above that.", "The remaining notes are on the crystal's structure and ground state.", "The crystal's relaxation moved far from the starting structure.", "The ground state's band edges weren't searched for again with spin–orbit coupling, so its gap with that may be too wide."]}, "run_times": {"this_property": ["Our DFT code, r²SCAN single point with density of states (60 atoms, 36 k-points, 240-point k-mesh for the density of states): 7.4 min on 16 vCPUs (AMD EPYC)."]}}